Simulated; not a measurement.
{"formula": "Sr3SnSe4", "space_group": "Pmm2", "property": "electric field gradients and quadrupole couplings", "method": {"name": "r²SCAN+rVV10", "program": "dft", "known_error": "In our tests on 74 crystals, 83 quadrupole couplings of various elements lay typically 10% from the measured ones, and within 25% four times in five, though small ones can be far off."}, "notes": ["The gradients are for atoms at rest. Vzz is the tensor's principal value of largest size. A coupling is the size of eQVzz/h, for the isotope's tabulated quadrupole moment Q (Stone, IAEA, INDC(NDS)-0833, 2021). A site's number counts its element's sites in the structure's order.", "Spin–orbit coupling is left out, which can move the gradients at and beside Sn. In our tests it moved some heavy elements' by next to nothing, and Bi's in Bi₂Se₃ by over half."], "caution": "Some of these results are doubtful; see the notes after them.", "values": {"sites": {"Sr1": {"Vzz_1e21_V_per_m2": 1.28, "asymmetry": 0.25, "Vzz_axis": "along b (towards a neighbouring Se)", "isotope": "87Sr", "quadrupole_coupling_size_MHz": 9.41, "highest_NQR_line_MHz": 1.56}, "Sr2": {"Vzz_1e21_V_per_m2": 0.78, "asymmetry": 0.95, "Vzz_axis": "at 33° to its shortest bond (to Se)", "isotope": "87Sr", "quadrupole_coupling_size_MHz": 5.74, "highest_NQR_line_MHz": 0.883}, "Sn": {"Vzz_1e21_V_per_m2": 5.84, "asymmetry": 0.35}, "Se1": {"Vzz_1e21_V_per_m2": 0.62, "asymmetry": 0.87}, "Se2": {"Vzz_1e21_V_per_m2": -19.5, "asymmetry": 0.34}, "Se3": {"Vzz_1e21_V_per_m2": 8.33, "asymmetry": 0.11}}}, "structure": {"cell": {"a": 4.365, "b": 12.399, "c": 4.412}, "sites": [["Sr", "1a", 0, 0, 0], ["Sr", "2h", 0.5, 0.2528, 0.4968], ["Sn", "1b", 0, 0.5, 0.014], ["Se", "1c", 0.5, 0, 0.4998], ["Se", "1d", 0.5, 0.5, 0.4311], ["Se", "2g", 0, 0.2526, 0.9985]], "relaxed_in": "r²SCAN+rVV10", "starting_structure": "a calculated one from the Open Quantum Materials Database"}, "ground_state": {"method": "r²SCAN+rVV10", "program": "dft", "energy_above_hull_meV_per_atom": 20, "magnetic_order": "none"}, "notes_on_the_results": {"notes": ["Where the asymmetry is near 1, Vzz's sign and axis say little.", "The remaining notes are on the crystal's structure and ground state.", "At its size, the gap in r²SCAN+rVV10 is typically 20 to 40% too narrow, by our tests, and can be under half the real one."]}, "run_times": {"this_property": ["r²SCAN+rVV10 single point with electric field gradients (8 atoms, 144 k-points): 23 s on 4 vCPUs (AMD EPYC)."]}}